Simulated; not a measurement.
{"formula": "Zn2TeS", "space_group": "Cm", "property": "point defect", "of": {"defect": "F on S's site", "site": ["S", "2a", 0.921, 0, 0.275]}, "method": {"name": "HSE06 supercell at one k-point, with the atoms held where r²SCAN left them after a search in PBEsol, and corrected for its size", "program": "VASP 6.6.1, with our DFT code for the band gap and the permittivities, and pydefect 0.10.1 for the correction"}, "notes": ["Charges from +1 to −1 were calculated, in a supercell of 48 atoms whose images lie 10.7 Å apart. There, at one mean-value k-point, away from Γ, VASP relaxed twelve defect structures with PBEsol, and then, with r²SCAN, the best at each charge that the defect held. A relaxation stops, often at its first step in the second functional, once it is predicted to gain under 4 meV more in the first or 8 meV in the second, and that gain is counted. One that runs out of steps may have up to 50 meV left. The size correction (after Kumagai and Oba) uses a static permittivity of 9.8 to 10.2 by axis. Of two sites it is on the one that is lowest at a charge of +1, by 0.17 eV in PBEsol. Its other charges were started only there, and on another site its levels may differ.", "Only the nearest neighbours are listed, so longer bonds may be left out.", "The remaining notes are on the crystal's structure and ground state.", "The gap in r²SCAN is typically 20 to 30% too narrow, by our tests."], "values": {"host_band_gap_eV": 2.1, "stable_charges": [1, -1], "transition_levels": [{"charges": "+1/-1", "above_valence_band_eV": 1.43, "below_conduction_band_eV": 0.67}]}, "structure": {"cell": {"a": 13.464, "b": 4.078, "c": 7.037, "beta": 100.39}, "sites": [["Zn", "2a", 0, 0, 0], ["Zn", "2a", 0.2278, 0, 0.748], ["Zn", "2a", 0.4718, 0, 0.4433], ["Zn", "2a", 0.7437, 0, 0.2031], ["Te", "2a", 0.4256, 0, 0.7915], ["Te", "2a", 0.6692, 0, 0.5256], ["S", "2a", 0.1784, 0, 0.0482], ["S", "2a", 0.921, 0, 0.275]], "relaxed_in": "r²SCAN", "starting_structure": "a calculated one from the Alexandria database"}, "ground_state": {"method": "r²SCAN", "program": "our DFT code", "energy_above_hull_meV_per_atom": 50, "magnetic_order": "none"}, "notes_on_the_results": {"notes": ["VASP then ran HSE06 on three of the defect's structures and on the perfect cell, with the atoms held. Those are the states that were stable in r²SCAN or might become so, and the hybrid hasn't tested any other charge. The valence-band top is the perfect cell's highest level, moved by r²SCAN's step from its k-point to the true top, and the gap of 2.1 eV is HSE06's by our DFT code. These values leave out spin–orbit coupling, which narrows the ground state's gap by 0.10 eV.", "As the Fermi level rises through the gap, the defect's charge goes from +1 to −1. (+1/−1) lies 1.43 eV above the valence-band top and 0.67 eV below the conduction-band bottom. It takes more than one electron at once (negative U), and there the charge 0 lies 0.37 eV higher.", "Counting from the valence-band top, the study from r²SCAN's energies, in the same gap, has (+1/−1) at 1.30 eV.", "At a charge of +1, it has 2 Zn at 1.99 to 2.07 Å, where S had 4 Zn at 2.35 to 2.39 Å (of which 2 Zn are now 3.36 Å away), and lies 0.6 Å off the site. At a charge of −1, it has 2 Zn at 1.99 Å, where S had 4 Zn at 2.35 to 2.39 Å (of which 2 Zn are now 2.86 to 3.13 Å away), and lies 1.2 Å off the site."], "on_the_method": {"known_error": "Twenty donors' levels were 0.13 eV from measured ones on average, but the eight deeper than 0.1 eV were 0.3 off and the worst 1.2."}}, "run_times": {"this_property": ["Our DFT code, r²SCAN single point (8 atoms, 60 k-points): 5 s on 4 vCPUs (Intel Xeon 6975P-C).", "Our DFT code, HSE06 single point with band energies (8 atoms, 64 k-points, bands at 1 k-point): 79 s on 16 vCPUs (AMD EPYC).", "Our DFT code, r²SCAN single point with band energies (8 atoms, 96 k-points, bands at 4 k-points): 18 s on 4 vCPUs (Intel Xeon Platinum 8488C).", "Our DFT code, r²SCAN DFPT Γ-point phonons, permittivity and Born charges with their ground state (8 atoms, 80 k-points, 640-point k-mesh for the density and further k-points of its own for the field's response): 95 s on 16 vCPUs (AMD EPYC).", "pydefect, finite-size charge corrections, 14 runs: 2 to 3 s each on 4 vCPUs, summing to 35 s.", "Its runs, timed or not, include those on the perfect crystal, and the semilocal search for the defect's structures."]}}